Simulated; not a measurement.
{"formula": "LaYRh4", "space_group": "F-43m", "property": "orbital make-up of the electronic states", "method": {"name": "r²SCAN, with Löwdin's projections of the states", "program": "our DFT code", "known_error": "In our tests on 61 crystals, our DFT code and VASP agreed within 0.05 eV on a centre and 1 point on a share nine times in ten, but another choice of orbitals often changes a share by 10 to 60% of itself, and typically moves a centre by 0.1 eV, or by 0.3 for an early metal's d and 0.7 for a metal's p."}, "notes": ["Our DFT code projects the states on free atoms' orbitals, made orthogonal by Löwdin's method, and our own script averages over energy, so counts and shares are approximate.", "A shell's centre is the mean energy of the middle 80% of its filled states, over all its element's atoms, and its marks are the means around their 10% and 90% points. Its count includes its share of the bonds, so a formally empty shell has one too.", "Energies are from the Fermi level, and states are counted down to −12 eV, or −17 for La 5d and Y 4d. A shell may have gaps between its marks, so its centre is a mean and needn't be a level. Weight in a distant band can pull a mark far out, and the centre too.", "Densities of states are of both spins, and are converged to about 5%, except beside narrow peaks and in dips. Those at the Fermi level are averaged over about 0.1 eV, so beside a steep edge they take in its tail.", "The rest of the states lies in shells that aren't named, such as most elements' outer s, or in no orbital, as between the atoms. Most metals' empty p shells aren't projected on, so their neighbours' counts and shares take in part of that weight.", "The d shells of La and Y are wide enough to take in part of the neighbours' states, so their weight in the filled states and at the Fermi level can be too high.", "The f shell of La is empty in the free atom, so its count is mixed in from other states, and its weight in the filled states and at the Fermi level depends much on the projection."], "structure": {"cell": {"a": 7.582}, "sites": [["La", "4a", 0, 0, 0], ["Y", "4c", 0.25, 0.25, 0.25], ["Rh", "16e", 0.6247, 0.6247, 0.6247]], "relaxed_in": "r²SCAN", "starting_structure": "a calculated one from the Alexandria database"}, "values": {"filled_shells": {"La 5d": {"electrons_per_atom": 2.3, "centre_eV": -2.63, "lower_mark_eV": -4.3, "upper_mark_eV": -0.7}, "La 4f": {"electrons_per_atom": 0.2, "centre_eV": -1.9, "lower_mark_eV": -3.7, "upper_mark_eV": -0.5}, "Y 4d": {"electrons_per_atom": 2.0, "centre_eV": -2.57, "lower_mark_eV": -5.7, "upper_mark_eV": -0.8}, "Rh 4d": {"electrons_per_atom": 8.3, "centre_eV": -2.42, "lower_mark_eV": -4.2, "upper_mark_eV": -0.7}}, "states_at_the_fermi_level_per_eV_per_atom": 0.44, "mean_states_per_eV_per_atom_in_ranges_from_the_fermi_level": {"−1.5 to 0 eV": 1.33, "−0.3 to 0 eV": 0.6, "0 to 0.3 eV": 0.44, "0 to 1.5 eV": 0.59}, "shares_at_the_fermi_level_percent": {"Rh 4d": 69, "La 5d": 14, "Y 4d": 7, "La 4f": 1, "the rest": 9}, "states_at_the_fermi_level_per_eV_per_atom_of_its_element": {"La 5d": 0.38, "La 4f": 0.031, "Y 4d": 0.18, "Rh 4d": 0.46}}, "ground_state": {"method": "r²SCAN", "program": "our DFT code", "energy_above_hull_meV_per_atom": 28, "magnetic_order": "none"}, "notes_on_the_results": {"notes": ["Within 1.5 eV of the Fermi level the density of states, per eV and atom and averaged over about 0.1 eV, is highest (2.73) at −1.00 eV. It stays above half of that from −1.28 to −0.78 eV. Within 1.5 eV of the Fermi level it is lowest (0.37) at +1.20 eV."]}, "run_times": {"this_property": ["Our DFT code, r²SCAN single point with density of states (6 atoms, 8×8×8 k-mesh, 15×15×15 k-mesh for the density of states): 29 s on 4 vCPUs (AMD EPYC)."]}}